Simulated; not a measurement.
{"formula": "Bi2CuSbO6", "space_group": "P2_1/c", "property": "band gap", "method": {"name": "HSE06, without phonons or spin–orbit coupling, but for the values that name the coupling", "program": "dft", "known_error": "In our tests on 56 compounds of Tl, Pb or Bi, HSE06 without spin–orbit coupling missed the measured gap by 0.5 eV on average, and was usually too wide."}, "notes": ["HSE06's band edges were sought on its k-mesh, at points where the ground state's bands lie at or near their edges, and where its own levels pointed to a narrower gap. So a place that symmetry doesn't fix is usually taken from those bands, and is only rough.", "The change that spin–orbit coupling makes to the gap is from HSE06 made self-consistent with it.", "In our tests on 16 gaps under 4 eV, HSE06 with the coupling was 0.2 eV narrower than measured on average, and it can be 1 eV narrower in an ionic crystal.", "Coordinates of k are in the reciprocal axes of the conventional cell.", "The remaining notes are on the crystal's structure and ground state.", "r²SCAN binds monovalent Cu in oxides too weakly against divalent Cu and the metal, by about 0.1 eV for each Cu atom in our test against measurement. So it makes Cu₂O unstable against CuO and Cu, though the real one is stable."], "structure": {"cell": {"a": 5.828, "b": 6.482, "c": 9.003, "beta": 126.53}, "sites": [["Bi", "4e", 0.257, 0.0576, 0.756], ["Cu", "2a", 0, 0, 0], ["Sb", "2d", 0.5, 0, 0.5], ["O", "4e", 0.1549, 0.1194, 0.4582], ["O", "4e", 0.3316, 0.7179, 0.4405], ["O", "4e", 0.362, 0.0478, 0.2347]], "relaxed_in": "r²SCAN", "starting_structure": "a calculated one from the Alexandria database"}, "values": {"band_gap_eV": 2.88, "gap_type": "indirect", "valence_top_at": "near k = (0.18, 0, −0.22)", "conduction_bottom_at": "near k = (0.5, 0.43, 0)", "least_direct_gap_eV": 2.98, "least_direct_gap_at": "near k = (0.5, 0.43, 0)", "band_gap_with_spin_orbit_eV": 2.47, "least_direct_gap_with_spin_orbit_eV": 2.57}, "ground_state": {"method": "r²SCAN", "program": "dft", "energy_above_hull_meV_per_atom": 99, "band_gap_eV": 1.81, "band_gap_with_spin_orbit_eV": 1.44, "magnetic_order": "none"}, "run_times": {"this_property": ["HSE06 single point with band energies, 2 runs (20 atoms): 17 s (16 k-points, bands at 4 k-points) and 31 s (36 k-points, bands at 9 k-points) on 16 vCPUs (AMD EPYC).", "HSE06+SOC single point with band energies (20 atoms, 16 k-points, bands at 4 k-points): 73 s on 32 vCPUs (AMD EPYC).", "Together these used 52 vCPU-minutes."]}}